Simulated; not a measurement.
{"material": "amorphous SiO₂/largely crystalline HfO₂ with an oxide layer of 50% Al and 50% Na", "family": "dipole layers between amorphous silica and largely crystalline hafnia", "design": {"dopant": "Na", "codopant": "Al", "share": 50}, "added_cations_1e14_per_cm2": {"Al": 3.63, "Na": 3.63}, "method": "Learned potentials made this structure. NEP89 quenched the two films, and PET-MAD relaxed them, and then, with every mass set to 25 u, melted the middle of the stack at 5000 K, held it at 3200 K for 4.5 ps, cooled it to 1400 K in 9 ps and then to 100 K, and relaxed it. r²SCAN at 500 eV (PAW, Γ point, dipole correction) then relaxed it for up to 12 steps, towards 0.12 eV/Å. Atoms tagged 0 stayed where the potentials put them, and those tagged 2 moved as one body. The undoped stacks' and crystalline oxides' values were calculated beforehand in the DFT code, with the same PAW files. A threshold shift is the vacuum step of a blank, which is the same stack with a layer of HfO₂, less this stack's.", "check_against_measurements": "This method missed its check: for six elements, differences between mean shifts were 0.32 V off, where 0.25 was allowed and predicting no change gives 0.44. That supports a large change's direction, and not its size. The other quantities are unchecked. Measured with Al alone, in other stacks: +40 mV for each 10¹⁴/cm² (Suarez-Segovia et al., IEEE Electron Device Letters), and +0.12 V for 0.56 nm of its oxide (Zheng et al., IEEE Transactions on Electron Devices, 2022). No measured shift was compared for Na.", "limits": "There is no silicon channel, gate metal or fixed charge, and the layer was put at the interface by hand. The potentials have no explicit long-range electrostatics. PET-MAD's energies favour large dipoles more than r²SCAN's do, so it probably exaggerates differences between layers. The slab's free faces can set its gap. The melt's height is fixed by an assumed volume for each oxide, which the added thickness mostly repeats.", "note": "This is one small glass. Its step scatters from glass to glass by 0.6 to 1.2 V, depending on the layer, so only the mean of many is a prediction. A state's shares are as the DFT code divides it among the atoms, and another division would give other shares.", "zero_of_the_shifts": "The blank only adds HfO₂ to HfO₂, which should shift nothing, yet its vacuum step lies 0.26 ± 0.05 V from that of the stack with no layer, for an unknown cause. So the zero of these shifts is unsure by about that much, and those from the blank were mostly more negative than the measured ones.", "threshold_shift_of_all_cells_V": {"mean": -0.811, "standard_error": 0.077, "cells": 125, "mean_from_the_stack_with_no_layer": -0.545}, "r2SCAN": {"vacuum_step_hafnia_less_silica_eV": -0.611, "slab_gap_eV": 4.382, "highest_filled_state_shares": {"O": 0.95, "Si": 0.0, "Hf": 0.05, "Al": 0.0, "Na": 0.0}, "lowest_empty_state_shares": {"O": 0.53, "Si": 0.02, "Hf": 0.39, "Al": 0.02, "Na": 0.04}, "threshold_shift_V": -0.938, "largest_force_left_eV_per_angstrom": 0.075, "dopants": {"Al": {"effective_coordination_number": 3.93, "oxygen_bond_angstrom": 1.765, "share_of_its_oxygens_on_Si": 0.6, "share_of_its_oxygens_on_Hf": 0.47}, "Na": {"effective_coordination_number": 4.62, "oxygen_bond_angstrom": 2.431, "share_of_its_oxygens_on_Si": 0.64, "share_of_its_oxygens_on_Hf": 0.5}}, "Si_O_Si_bridges": 40, "oxygens_on_one_Si": 16, "O_O_bonds": 0}, "structure_from_the_learned_potentials": {"cell_angstrom": [10.5, 10.5, 29.0], "elements": "O O Si O O O O O O O Si O O O Si Si O O Si Si O O Si Si O O Si O Si Si O Si Si Si Si Si O Si Si O Si O Si O O O O O Si O O O O O O Si O O O O O O O Si O O Si O O O O O Hf O O Hf O O O O O Hf Hf Hf O Hf O O O O Hf O O O Hf O O Hf Hf O O O O O O O Hf O O O Hf Hf Hf O O O O O O O O Hf O O O Hf Hf Hf O Hf O Hf O O Hf O O O O Hf Hf Hf O O O O Al Na O O O O Na Na Al O O Al Na Al", "tags": "0101110100101101000010010111110001110000000001010000111101111101111110002112122122111122222122111122112112122111211221212211211212222112112212211111111111111111", "positions_angstrom": [[8.918, 8.432, 8.67], [3.258, 0.474, 12.333], [9.775, 1.052, 7.437], [7.949, 10.113, 10.509], [9.998, 8.298, 10.895], [5.709, 0.486, 11.383], [4.837, 8.443, 8.268], [8.888, 7.902, 15.889], [6.283, 1.078, 8.884], [0.777, 1.049, 6.849], [3.054, 5.545, 16.018], [5.702, 6.305, 5.84], [0.768, 0.381, 11.436], [5.019, 6.702, 10.297], [7.134, 6.383, 6.712], [1.755, 10.338, 12.633], [3.78, 4.45, 5.585], [2.109, 9.531, 5.724], [1.842, 8.138, 6.566], [5.511, 2.351, 8.239], [4.825, 8.82, 12.445], [2.535, 3.349, 7.539], [4.111, 5.93, 6.236], [8.013, 3.872, 10.721], [6.579, 3.515, 8.016], [9.611, 7.659, 13.355], [0.523, 1.364, 10.192], [3.587, 4.502, 12.543], [9.665, 8.668, 14.6], [8.602, 8.585, 10.234], [4.159, 5.885, 7.86], [8.142, 3.76, 7.738], [2.794, 3.078, 9.108], [9.143, 1.372, 14.738], [2.164, 4.713, 11.783], [10.175, 3.171, 12.317], [8.94, 2.442, 7.137], [2.239, 0.499, 6.423], [9.228, 8.556, 7.08], [8.087, 7.658, 6.31], [5.133, 6.892, 8.703], [8.111, 5.044, 6.713], [3.501, 2.99, 6.274], [4.367, 2.756, 9.307], [4.866, 2.257, 6.764], [10.283, 2.639, 10.816], [2.849, 6.98, 5.917], [6.818, 4.944, 10.922], [3.508, 9.333, 8.598], [3.264, 0.193, 7.704], [6.653, 6.576, 8.254], [2.259, 8.384, 8.135], [7.44, 7.602, 10.933], [1.158, 3.691, 12.683], [1.386, 6.111, 11.85], [4.358, 10.075, 11.561], [0.204, 7.961, 6.622], [2.354, 4.213, 10.211], [7.494, 2.319, 10.851], [5.864, 6.368, 12.836], [2.239, 4.217, 15.602], [6.615, 8.893, 14.613], [8.663, 4.085, 9.249], [6.912, 0.877, 10.364], [3.65, 9.696, 10.149], [8.966, 4.266, 12.037], [6.316, 6.456, 11.248], [1.923, 1.768, 9.517], [10.267, 7.238, 18.852], [9.102, 10.183, 6.828], [2.8, 1.732, 5.492], [9.939, 0.973, 9.057], [10.403, 7.978, 23.082], [4.057, 6.064, 14.788], [3.588, 9.172, 15.105], [6.903, 2.73, 23.084], [6.927, 3.919, 17.274], [1.656, 4.023, 23.456], [3.403, 1.255, 21.694], [5.669, 8.444, 19.169], [10.402, 9.229, 21.498], [3.403, 2.728, 23.082], [3.599, 9.236, 19.389], [0.297, 7.256, 16.878], [8.85, 10.206, 19.779], [10.263, 4.832, 19.136], [8.653, 1.584, 23.508], [3.403, 6.506, 21.696], [6.904, 6.505, 21.696], [8.652, 9.273, 23.456], [8.654, 5.392, 21.983], [3.368, 7.38, 18.791], [10.404, 6.507, 21.692], [1.652, 1.582, 23.506], [2.025, 10.021, 15.916], [8.412, 4.968, 19.778], [0.661, 8.579, 15.183], [3.43, 4.402, 19.318], [3.403, 7.979, 23.083], [5.153, 1.582, 23.508], [1.722, 10.096, 19.879], [7.708, 1.864, 15.245], [10.403, 1.256, 21.695], [4.804, 2.909, 19.137], [0.07, 5.204, 17.13], [5.154, 6.832, 23.508], [4.892, 8.039, 14.296], [6.902, 9.228, 21.5], [10.402, 3.98, 21.502], [3.462, 10.144, 17.616], [0.01, 9.166, 19.399], [6.873, 10.179, 19.243], [6.904, 7.978, 23.083], [2.267, 1.494, 16.383], [0.713, 9.288, 17.515], [5.149, 4.023, 23.457], [8.65, 4.025, 23.458], [3.938, 5.22, 17.38], [6.903, 1.256, 21.696], [7.186, 1.687, 19.016], [8.656, 6.832, 23.508], [5.153, 0.142, 21.983], [5.031, 2.072, 16.279], [1.64, 5.196, 19.869], [3.403, 3.979, 21.498], [3.906, 1.632, 17.737], [6.779, 3.586, 19.196], [1.652, 0.143, 21.981], [5.3, 5.345, 19.731], [5.153, 5.393, 21.984], [5.152, 9.273, 23.456], [8.652, 0.144, 21.983], [6.903, 3.978, 21.5], [10.297, 3.007, 18.437], [5.161, 6.786, 18.248], [1.651, 9.273, 23.454], [10.198, 1.796, 15.884], [2.447, 3.036, 18.265], [3.403, 9.227, 21.499], [10.403, 2.729, 23.084], [0.974, 3.082, 16.795], [1.652, 5.393, 21.984], [1.652, 6.832, 23.508], [7.389, 9.778, 17.409], [9.122, 10.215, 14.414], [2.129, 6.807, 16.373], [4.888, 5.002, 13.578], [2.958, 2.37, 14.128], [6.029, 4.026, 14.402], [1.722, 8.75, 12.55], [4.957, 0.26, 19.813], [1.47, 0.412, 14.111], [7.977, 5.51, 13.863], [8.816, 1.4, 17.614], [7.199, 8.544, 16.22], [5.968, 7.312, 16.507], [9.59, 2.108, 13.359], [0.493, 7.597, 12.124], [7.316, 9.736, 12.775], [6.437, 3.012, 15.791]]}, "structure_after_r2SCAN": {"cell_angstrom": [10.5, 10.5, 29.0], "elements": "O O Si O O O O O O O Si O O O Si Si O O Si Si O O Si Si O O Si O Si Si O Si Si Si Si Si O Si Si O Si O Si O O O O O Si O O O O O O Si O O O O O O O Si O O Si O O O O O Hf O O Hf O O O O O Hf Hf Hf O Hf O O O O Hf O O O Hf O O Hf Hf O O O O O O O Hf O O O Hf Hf Hf O O O O O O O O Hf O O O Hf Hf Hf O Hf O Hf O O Hf O O O O Hf Hf Hf O O O O Al Na O O O O Na Na Al O O Al Na Al", "tags": "0101110100101101000010010111110001110000000001010000111101111101111110002112122122111122222122111122112112122111211221212211211212222112112212211111111111111111", "positions_angstrom": [[8.918, 8.432, 8.67], [3.26, 0.531, 12.292], [9.775, 1.052, 7.437], [7.954, 10.142, 10.503], [10.007, 8.351, 10.893], [5.703, 0.532, 11.37], [4.837, 8.443, 8.268], [8.928, 7.968, 15.858], [6.283, 1.078, 8.884], [0.777, 1.049, 6.849], [3.113, 5.636, 15.989], [5.702, 6.305, 5.84], [0.757, 0.414, 11.436], [5.025, 6.712, 10.295], [7.134, 6.383, 6.712], [1.768, 10.384, 12.618], [3.78, 4.45, 5.585], [2.109, 9.531, 5.724], [1.842, 8.138, 6.566], [5.511, 2.351, 8.239], [4.835, 8.867, 12.439], [2.535, 3.349, 7.539], [4.111, 5.93, 6.236], [8.016, 3.895, 10.723], [6.579, 3.515, 8.016], [9.667, 7.688, 13.352], [0.527, 1.383, 10.184], [3.626, 4.582, 12.509], [9.715, 8.728, 14.574], [8.609, 8.616, 10.234], [4.159, 5.885, 7.86], [8.142, 3.76, 7.738], [2.794, 3.078, 9.108], [9.215, 1.434, 14.708], [2.2, 4.774, 11.748], [10.216, 3.227, 12.282], [8.94, 2.442, 7.137], [2.239, 0.499, 6.423], [9.228, 8.556, 7.08], [8.087, 7.658, 6.31], [5.133, 6.892, 8.703], [8.111, 5.044, 6.713], [3.501, 2.99, 6.274], [4.367, 2.756, 9.307], [4.866, 2.257, 6.764], [10.323, 2.69, 10.783], [2.849, 6.98, 5.917], [6.821, 4.966, 10.916], [3.508, 9.333, 8.598], [3.264, 0.193, 7.704], [6.653, 6.576, 8.254], [2.259, 8.384, 8.135], [7.451, 7.625, 10.908], [1.19, 3.764, 12.652], [1.42, 6.172, 11.785], [4.361, 10.11, 11.551], [0.204, 7.961, 6.622], [2.372, 4.234, 10.188], [7.504, 2.339, 10.859], [5.907, 6.433, 12.821], [2.302, 4.309, 15.56], [6.671, 8.98, 14.57], [8.663, 4.085, 9.249], [6.914, 0.902, 10.362], [3.658, 9.709, 10.141], [8.992, 4.305, 12.01], [6.332, 6.486, 11.236], [1.93, 1.768, 9.507], [10.366, 7.292, 18.817], [9.102, 10.183, 6.828], [2.8, 1.732, 5.492], [9.939, 0.973, 9.057], [10.507, 8.025, 23.04], [4.108, 6.143, 14.755], [3.644, 9.248, 15.074], [7.007, 2.777, 23.043], [7.022, 3.994, 17.217], [1.76, 4.07, 23.415], [3.507, 1.302, 21.653], [5.772, 8.525, 19.098], [10.505, 9.277, 21.457], [3.507, 2.776, 23.041], [3.699, 9.326, 19.344], [0.346, 7.316, 16.836], [8.952, 10.263, 19.738], [10.359, 4.916, 19.094], [8.757, 1.632, 23.467], [3.507, 6.553, 21.655], [7.008, 6.552, 21.655], [8.755, 9.32, 23.415], [8.757, 5.44, 21.942], [3.458, 7.47, 18.752], [10.508, 6.554, 21.651], [1.756, 1.63, 23.465], [2.081, 10.095, 15.898], [8.508, 5.034, 19.731], [0.71, 8.65, 15.154], [3.525, 4.461, 19.278], [3.507, 8.026, 23.042], [5.257, 1.63, 23.466], [1.815, 10.153, 19.839], [7.78, 1.944, 15.194], [10.506, 1.303, 21.654], [4.902, 2.983, 19.06], [0.13, 5.273, 17.068], [5.258, 6.88, 23.467], [4.952, 8.106, 14.296], [7.006, 9.276, 21.458], [10.506, 4.027, 21.46], [3.52, 10.237, 17.578], [0.106, 9.219, 19.365], [6.978, 10.256, 19.201], [7.008, 8.025, 23.042], [2.35, 1.578, 16.315], [0.776, 9.361, 17.477], [5.253, 4.071, 23.416], [8.754, 4.072, 23.417], [4.011, 5.311, 17.337], [7.007, 1.303, 21.655], [7.291, 1.763, 18.984], [8.759, 6.88, 23.467], [5.257, 0.19, 21.942], [5.116, 2.146, 16.201], [1.739, 5.255, 19.826], [3.507, 4.026, 21.457], [3.991, 1.722, 17.657], [6.876, 3.655, 19.139], [1.756, 0.19, 21.94], [5.394, 5.42, 19.682], [5.257, 5.44, 21.943], [5.256, 9.32, 23.415], [8.756, 0.191, 21.942], [7.007, 4.025, 21.459], [10.398, 3.09, 18.398], [5.24, 6.867, 18.211], [1.755, 9.321, 23.413], [10.275, 1.852, 15.848], [2.541, 3.126, 18.198], [3.507, 9.275, 21.458], [10.507, 2.776, 23.043], [1.051, 3.16, 16.75], [1.756, 5.44, 21.943], [1.756, 6.88, 23.467], [7.467, 9.861, 17.359], [9.179, 10.278, 14.376], [2.188, 6.897, 16.342], [4.93, 5.074, 13.555], [2.985, 2.422, 14.07], [6.1, 4.12, 14.363], [1.752, 8.797, 12.522], [5.063, 0.328, 19.776], [1.498, 0.466, 14.09], [8.023, 5.653, 13.83], [8.931, 1.468, 17.604], [7.247, 8.633, 16.172], [5.992, 7.418, 16.439], [9.654, 2.152, 13.318], [0.524, 7.645, 12.102], [7.34, 9.907, 12.79], [6.522, 3.097, 15.738]]}, "run_times": ["melt and quench of 2 cells with the learned potential PET-MAD, 64 runs (160 atoms): 2,497 to 6,176 s each on 4 vCPUs (AMD EPYC, Intel Xeon).", "r²SCAN relaxation, 125 runs (160 atoms): 102 to 936 s each on 16 vCPUs (AMD EPYC, Intel Xeon).", "HSE06 single point, 4 runs (160 atoms): 386 to 855 s each on 16 vCPUs (AMD EPYC, Intel Xeon)."]}